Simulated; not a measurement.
{"film": "amorphous In–Zn oxide (In:Zn = 1:5)", "defect": "one H in an oxygen vacancy", "method": "Plane-wave PAW DFT in VASP 6.6.1, with the potentials In_d, Ga_d_GW, Zn, O and H, at 450 eV, in a periodic amorphous cell of about 72 metal atoms, made self-consistent at the one k-point (¼, ¼, ¼). Each run begins with a rough one in PBEsol, which in a charged cell gives a BRMIX warning, as it starts from neutral atoms. Every run is a single point at a structure that r²SCAN relaxed in our DFT code, in a cell that a learned potential had quenched. A defect's structure is a minimum from a search about one site. It needn't be the lowest there, nor its charge the stable one. The cell has one defect for about 100 O, and a uniform background cancels any charge. Its O are matched to the perfect film's by the least movement, which also names any vacant site, and a distance from the defect is from the nearest of that site and its H. r²SCAN and LAK are meta-GGAs, and HSE06 is a screened hybrid. A quadrupole coupling, as NMR sees it, is C_Q = eQV_zz/h, where V_zz is the largest principal value in size of the electric field gradient at the nucleus, with the atoms at rest and no spin. η is that tensor's asymmetry, from 0 to 1, and near 1 the sign of C_Q means little. Q is 2.85783 for ²H, −25.58 for ¹⁷O, 772 for ¹¹⁵In, 107 for ⁷¹Ga and 122 for ⁶⁷Zn, in mb (Pyykkö, Mol. Phys. 116, 1328, 2018), the last good to 8%. The cores are frozen, so their polarisation is left out. The atoms described are any H, any hydroxyl's O, the nearest metal to any H on metal and, where electrons are trapped, the nearby metal or pair of metals whose spheres gain most s electrons in r²SCAN. Beside an H, those must also match the metals that hold the electrons in our DFT code. If that leaves no O or no metal, the most changed one is added, which is that within 4 Å whose 1s level the defect moves most, up or down. In, Ga and Zn count as bonded to O within 2.65, 2.35 and 2.5 Å, and to H within 2.45, 2.2 and 2.25, and H to O within 1.3.", "film's_making": "The film is modelled by 6 cubic, periodic and stoichiometric cells of 150 atoms, with no surface and no hydrogen of their own. A learned potential cooled each from a melt, at 30 K/ps from 1,900 to 700 K, at no pressure. Most compositions were cooled more slowly, but those like this one then tend to crystallise. 2 more of this film's cells were dropped for beginning to crystallise. r²SCAN relaxed the cells to zero pressure, though a cube keeps a shear stress of about 1 GPa, and aged them: it put a vacancy (neutral, and +2) or a proton at each O, or a hydride beside each metal atom, relaxed, undid that and relaxed again, and kept any form that was over 0.04 eV lower with no O–O or metal–metal bond. A wider search can still find lower ones. A sputtered or ALD film isn't made so, and its structure may differ.", "known_errors": "Against PySCF's r²SCAN with all electrons in 11 small molecules, the gradients at In, Ga and Zn were on average 10 to 12% too small with the usual potentials, and 2 to 4% with semicore ones, which free the next s and p shells. With either they were about 4% too small at O, and 3% too large at H. In four cells of amorphous InGaZnO₄, semicore potentials raised In's by 10%, Ga's by 9% and Zn's by 4%. No value here is corrected for that. In five defects' cells with the usual potentials, a cutoff of 600 eV or four k-points moved an element's in r²SCAN by under 1% on average. No larger cell was tried, and no second code has repeated a film.", "lab_check": "Against seven measured couplings of Zn, Ga and O in crystalline oxides and hydroxides, r²SCAN's median miss was 20%, which misses our bar of 15%, LAK's 20% and HSE06's 18%. r²SCAN's were 20 to 26% too small at three Ga, 43% at the one Zn, and up to 17% too large at three O. With semicore potentials, which we tried afterwards, its median miss was 18%. We found none at In or H, or in a film.", "series": "Quadrupole couplings: single H atoms in oxygen vacancies in amorphous In–Zn oxide (In:Zn = 1:5)", "cell": {"name": "cell 6, site 120", "atoms_with_no_defect": "In12 Zn60 O78", "side_Å": 12.22, "film's_density_g/cm³": 5.92}, "charge": "+1", "hydrogen_is": "H on metal", "metals_about_the_vacant_site_in_the_perfect_film": "Zn4", "atoms_within_4_Å_of_the_defect_or_described_below,_by_their_numbers_in_this_cell,_xyz_in_Å": "the vacant site: 0.03 -0.41 -0.23; H 149: 0.00 0.00 0.00; Zn 42: -0.90 1.29 -0.57; Zn 41: 0.21 -0.22 1.66; Zn 53: -0.46 -0.67 -2.33; Zn 38: 2.31 -0.22 -0.55; O 87: -1.91 -1.28 -1.15; O 90: 1.54 -0.39 -2.34; O 133: 2.19 1.26 0.66; Zn 65: -1.87 -2.04 0.68; O 111: -1.58 -0.86 2.33; O 117: 1.76 -1.46 1.98; O 80: -0.89 1.31 -2.59; O 121: -2.68 1.47 0.24; O 135: 0.27 1.31 2.85; O 101: -0.42 -3.34 1.00; O 77: -0.42 3.20 -0.17; O 84: 2.82 -2.14 -0.72; In 4: 1.65 -3.21 0.62; Zn 19: 1.57 3.01 0.23; Zn 56: -2.83 0.64 2.06; Zn 64: 2.50 1.25 2.70; Zn 24: 2.44 -2.17 -2.73; Zn 40: 2.31 1.40 -2.90", "nuclei": [{"nucleus": "²H of atom 149", "is": "an H on metal", "neighbours_(and_how_many_O_each_metal_has)": "Zn at 1.67 Å (3 O), Zn at 1.69 Å (3 O); nearest O at 2.57 and 2.61 Å", "C_Q_MHz": {"r²SCAN": 0.056, "LAK": 0.057, "HSE06": 0.058}, "η": {"r²SCAN": 0.57, "LAK": 0.57, "HSE06": 0.59}}, {"nucleus": "¹⁷O of atom 117", "is": "the most changed O within 4 Å", "neighbours_(and_how_many_O_each_metal_has)": "Zn at 2.02 Å (3 O), Zn at 2.11 Å (4 O), In at 2.20 Å (5 O), In at 2.22 Å (5 O)", "from_the_defect_Å": 3.0, "in_the_perfect_film": "Zn at 1.98 Å (4 O), Zn at 2.04 Å (4 O), In at 2.18 Å (5 O), In at 2.40 Å (6 O)", "moved_from_there_Å": 0.23, "in_the_perfect_film_in_r²SCAN": {"C_Q_MHz": 2.83, "η": 0.53}, "C_Q_MHz": {"r²SCAN": 2.78, "LAK": 2.65, "HSE06": 2.88}, "η": {"r²SCAN": 0.49, "LAK": 0.53, "HSE06": 0.41}}, {"nucleus": "⁶⁷Zn of atom 42", "is": "the nearest metal to an H on metal", "neighbours": "O at 1.97, 2.01 and 2.03 Å; H at 1.67 Å; nearest metal Zn at 2.67 Å", "from_the_defect_Å": 1.67, "in_the_perfect_film": "O at 1.96, 1.97, 1.99 and 2.06 Å; nearest metal Zn at 2.64 Å", "moved_from_there_Å": 0.16, "in_the_perfect_film_in_r²SCAN": {"C_Q_MHz": 19.9, "η": 0.82}, "C_Q_MHz": {"r²SCAN": 11.2, "LAK": 11.5, "HSE06": 11.3}, "η": {"r²SCAN": 0.48, "LAK": 0.51, "HSE06": 0.51}}], "other_atoms_within_4_Å": {"columns": "the atom (and its neighbours), its distance from the defect in Å, C_Q in MHz in the perfect film in r²SCAN, the same here in r²SCAN, LAK and HSE06, and η here in r²SCAN", "rows": ["Zn 41 (3 O and 1 H, was 4 O) 1.69 14.2 8.4 8.4 8.5 0.81", "Zn 53 (4 O) 2.17 -15.8 14.4 14.9 -15.2 0.99", "Zn 38 (4 O) 2.31 18.9 -27.1 -27.6 -28.3 0.93", "O 87 (Zn3, was Zn4) 2.31 -2.07 3.64 3.39 3.81 0.79", "O 90 (Zn4) 2.59 -4.28 -2.93 -2.90 -2.98 0.75", "O 133 (Zn4) 2.61 -2.63 -3.17 -3.10 -3.19 0.73", "Zn 65 (4 O) 2.67 -12.8 10.8 11.1 11.0 0.62", "O 111 (Zn4) 2.94 2.72 2.69 2.62 2.76 0.72", "O 80 (Zn4) 3.04 -3.26 -3.63 -3.50 -3.72 0.59", "O 121 (InZn3) 3.07 -1.59 1.13 1.07 1.19 0.55", "O 135 (Zn4) 3.15 2.95 3.07 2.98 3.16 0.66", "O 101 (InZn3) 3.21 -3.05 2.49 2.40 2.60 0.93", "O 77 (InZn3) 3.23 2.08 2.19 2.04 2.31 0.80", "O 84 (In2Zn2) 3.32 -2.54 -2.46 -2.27 -2.71 0.45", "In 4 (5 O) 3.35 -156 -159 -158 -168 0.78", "Zn 19 (4 O) 3.40 -24.3 21.6 22.1 -22.5 1.00", "Zn 56 (4 O) 3.56 14.7 17.0 17.4 17.3 0.53", "Zn 64 (5 O) 3.89 9.0 9.9 10.2 10.3 0.68", "Zn 24 (4 O) 3.89 -23.5 35.2 35.9 35.3 0.31", "Zn 40 (4 O) 3.94 -19.6 20.5 20.9 20.8 0.89"]}, "run_times": ["r²SCAN ground state, with core levels and field gradients, in VASP, 2 runs (150 atoms): 513 to 516 s each on 16 vCPUs (AMD EPYC).", "LAK ground state, with core levels and field gradients, in VASP (150 atoms): 403 s on 16 vCPUs (Intel Xeon).", "HSE06 ground state, with core levels and field gradients, in VASP (150 atoms): 1,499 s on 16 vCPUs (Intel Xeon)."]}